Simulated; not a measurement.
{"formula": "Mg2AuGe", "space_group": "Pmmn", "property": "electric field gradients and quadrupole couplings", "method": {"name": "r²SCAN", "program": "dft", "known_error": "These runs use's own PAW data, which differ from the ground state's."}, "notes": ["The gradients are for atoms at rest. Vzz is the tensor's principal value of largest size. A coupling is the size of eQVzz/h, for the isotope's tabulated quadrupole moment Q (Stone, IAEA, INDC(NDS)-0833, 2021).", "Spin–orbit coupling is left out, which can move the gradients at and beside Au. In our tests it moved some heavy elements' by next to nothing, and Bi's in Bi₂Se₃ by over half."], "caution": "Some of these results are doubtful; see the notes after them.", "values": {"sites": {"Mg": {"Vzz_1e21_V_per_m2": -0.12, "asymmetry": 0.55, "isotope": "25Mg", "quadrupole_coupling_size_MHz": 0.573, "highest_NQR_line_MHz": 0.163}, "Au": {"Vzz_1e21_V_per_m2": 0.84, "asymmetry": 0.07, "Vzz_axis": "along b", "isotope": "197Au", "quadrupole_coupling_size_MHz": 11.0, "highest_NQR_line_MHz": 5.53}, "Ge": {"Vzz_1e21_V_per_m2": 2.59, "asymmetry": 0.06, "isotope": "73Ge", "quadrupole_coupling_size_MHz": 12.3, "highest_NQR_line_MHz": 2.04}}}, "structure": {"origin_choice": 2, "cell": {"a": 4.691, "b": 6.426, "c": 4.776}, "sites": [["Mg", "4e", 0.25, 0.5006, 0.2128], ["Au", "2a", 0.25, 0.25, 0.7035], ["Ge", "2b", 0.25, 0.75, 0.7064]], "relaxed_in": "r²SCAN", "starting_structure": "a calculated one from the Alexandria database"}, "ground_state": {"method": "r²SCAN", "program": "dft", "energy_above_hull_meV_per_atom": 117, "magnetic_order": "none"}, "notes_on_the_results": {"notes": ["At Au, a coarser mesh of k-points changes the gradient by 22%.", "By Löwdin's projections in the DFT code, Au's d orbitals hold 9.78 electrons, and dxy + dx²−y² − (dxz + dyz)/2 − dz² is −0.01, with z along the axis of Vzz. These counts move charge from anions to cations, so they compare only between sites with like neighbours, and to about 0.03 electron. A positive imbalance makes Vzz more positive, but uneven p orbitals, which aren't counted, often outweigh it.", "The gradient at Au is less sure than the known error says. Those of linear gold(I) were 11 to 38% too small, and those of square-planar gold(III) up to 1.9 mm/s off, most of all where the measured one is near zero.", "At Mg and Ge, a coarser mesh of k-points may change the gradient by up to a quarter, or by 0.04 × 10²¹ V/m² where it is small."]}, "run_times": {"this_property": ["r²SCAN single point with electric field gradients (8 atoms, 2,592 k-points): 1.9 min on 4 vCPUs (Intel Xeon).", "r²SCAN single point with electric field gradients on a coarser k-mesh as a check (8 atoms, 1,260 k-points): 50 s on 4 vCPUs (Intel Xeon).", "r²SCAN single point (8 atoms, 640 k-points): 42 s on 4 vCPUs (Intel Xeon).", "Together these used 14 vCPU-minutes."]}}